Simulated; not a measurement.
{"formula": "K9Fe2S7", "space_group": "P2_13", "property": "surface energy and band edges", "of": {"face": "(1 0 0)", "termination": "K, with KS at 0.41 Å beneath it as cut"}, "method": {"name": "r²SCAN+rVV10 on a slab, with HSE06 for the band edges that are marked so", "program": "dft", "known_error": "Magnets with a gap are untested, and on ten faces of other crystals ionisation energies were on average 0.8 eV too low in r²SCAN and 0.4 eV off in HSE06, and up to 1.7 and 1.1 too low."}, "notes": ["The slab was started in the crystal's magnetic order, and no other was tried at the face.", "The moments are sizes, for each element's outermost atoms, however deep those lie. Each is within a sphere whose radius is about 0.4 of its atom's shortest bond, so a change in that bond at the face changes the value by that alone.", "The cut breaks 16.5 K–S (3.03 to 3.76 Å) bonds per nm², for the two new faces together.", "The slab's atoms weren't shaken in DFT, so any distortion that orders the orbitals at the face may have been missed. In our tests with a U on six faces whose ions have a choice of orbitals, shaking lowered two surface energies, by 12 and 23%.", "The slab is bare and stoichiometric. A learned potential (PET-OMat) chose its cut and starting positions, from which r²SCAN+rVV10 relaxed it, with its middle held. A reconstruction may have been missed.", "The remaining notes are on the crystal's structure and ground state.", "Without a U, the gap in r²SCAN+rVV10 of a compound with moments on an open d shell can be several times too narrow.", "r²SCAN+rVV10 can choose the wrong magnetic order, or give one to a crystal that really has none."], "caution": "Some of these results are doubtful; see the notes after them.", "values": {"surface_energy_J_per_m2": 0.45, "ionisation_energy_eV": 2.96, "electron_affinity_eV": 1.58, "ionisation_energy_hse06_eV": 3.84, "electron_affinity_hse06_eV": 0.91, "gap_at_face_eV": 1.38, "tensile_surface_stress_averaged_over_directions_N_per_m": 0.3, "outer_atoms_move_out_from_slab_middle_A": {"K": -0.16}, "moment_within_spheres_of_topmost_atoms_μB": {"Fe": 3.63}, "their_moment_within_spheres_in_the_crystal_μB": {"Fe": 3.64}}, "structure": {"cell": {"a": 12.547}, "sites": [["K", "4a", 0.0099, 0.0099, 0.0099], ["K", "4a", 0.1917, 0.1917, 0.1917], ["K", "4a", 0.8331, 0.8331, 0.8331], ["K", "12b", 0.0437, 0.7925, 0.5724], ["K", "12b", 0.0508, 0.7491, 0.0825], ["Fe", "4a", 0.3502, 0.3502, 0.3502], ["Fe", "4a", 0.6785, 0.6785, 0.6785], ["S", "4a", 0.4581, 0.4581, 0.4581], ["S", "12b", 0.0599, 0.6893, 0.3253], ["S", "12b", 0.0827, 0.819, 0.8366]], "relaxed_in": "r²SCAN+rVV10", "starting_structure": "a calculated one from the Materials Project", "slab": {"atoms": 144, "thickness_A": 25.1, "surface_cell": {"a": 12.55, "b": 12.55, "gamma": 90.0}}}, "ground_state": {"method": "r²SCAN+rVV10", "program": "dft", "energy_above_hull_meV_per_atom": 0, "magnetic_order": "antiferromagnetic"}, "notes_on_the_results": {"notes": ["Relaxing moves K atoms by up to 1.0 Å, so the values are of a face that has rearranged, and may no longer end as it was cut."]}, "run_times": {"this_property": ["The learned potential PET-OMat, first guess at the structure, which DFT may not use (72 atoms): 9 s on 4 vCPUs (AMD EPYC).", "The learned potential PET-OMat, screening and relaxations of candidate slabs, 6 runs: from 8 s (at most 96 atoms) to 10 min (at most 200 atoms, 5 faces) on 16 vCPUs, summing to 20 min.", "r²SCAN+rVV10 relaxation in a fixed cell, 4 runs (spin-polarised, cell with vacuum): from 3.3 min (72 atoms, 4 k-points, 6 steps) to 8.6 min (144 atoms, 2 k-points, 6 steps) on 16 vCPUs, summing to 23 min.", "r²SCAN+rVV10 relaxation in a fixed cell (216 atoms, 4 k-points, spin-polarised, cell with vacuum, 7 steps): 16 min on 32 vCPUs (Intel Xeon).", "r²SCAN+rVV10 single point, 8 runs (spin-polarised): from 41 s (72 atoms, 2×2×2 k-mesh) to 6.3 min (144 atoms, 6 k-points, cell with vacuum) on 16 vCPUs, summing to 23 min.", "r²SCAN+rVV10 single point, 3 runs (216 atoms, spin-polarised, cell with vacuum): from 8.2 min to 29 min (both of those: 4 k-points) on 32 vCPUs, summing to 46 min.", "r²SCAN+rVV10 single point with band energies, 2 runs (4 k-points, spin-polarised): 28 s (72 atoms, bands at 1 k-point) and 15 min (144 atoms, bands at 14 k-points, cell with vacuum) on 16 vCPUs.", "r²SCAN+rVV10 single point with band energies (216 atoms, 6 k-points, bands at 12 k-points, spin-polarised, cell with vacuum): 25 min on 32 vCPUs (Intel Xeon).", "HSE06 single point with band energies (72 atoms, 4 k-points, bands at 1 k-point, spin-polarised): 2.4 min on 32 vCPUs (Intel Xeon).", "HSE06 single point (72 atoms, 1 k-point, spin-polarised, cell with vacuum): 2.9 min on 16 vCPUs (Intel Xeon).", "r²SCAN+rVV10 single point, out of memory, 2 runs (216 atoms, 16 k-points, spin-polarised, cell with vacuum): 19 to 22 s each on 16 vCPUs.", "Together these used 70 vCPU-hours.", "These runs were for 5 cuts of its faces together."]}}